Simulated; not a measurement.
{"molecule": "IrF2(OH)", "what": "The cross section and rate for the ionisation of difluoro(hydroxo)iridium by electrons, with its polarisability, in the gas", "formula": "HF2IrO", "ligands": {"OH": "hydroxo"}, "about": "Each species is calculated as one molecule in vacuum, in its lowest form found. Molecules are chosen to fill series, and some have never been made.", "series": ["The ions of MF2(OH), in the gas", "The ions of IrF2X, in the gas", "The ions of IrFₙ(OH), in the gas", "The ions of IrF₃₋ₙ(OH)ₙ, in the gas"], "method": {"structure": "The lowest form found of the neutral, a triplet, from starts that the learned potential OrbMol-v2 proposed. It was relaxed in ωB97X-D3(BJ), in PySCF.", "cross_section": "The binary-encounter-Bethe (BEB) model of Kim and Rudd (Phys. Rev. A 50, 3954), a formula with no fitted constant, on the binding and kinetic energies of Hartree–Fock orbitals from PySCF 2.15.1. Those are in def2-TZVP. The level with the largest share (91%) of the orbital that ωB97X-D3(BJ)'s ion lacks is moved to ωB97M-V's vertical ionisation energy, as is any that lies above that, and the others keep Hartree–Fock's energies, which are often too deep. The rates depend strongly on those levels, so they're rougher than the peak. It's the total over all the ions that a collision gives, but leaves out excitation followed by autoionisation. Orbitals of like energies are listed together. Atoms beyond Ne have that basis uncontracted, and SBKJC core potentials, after Huo and Kim (Chem. Phys. Lett. 319, 576). Ionisation from those cores is left out.", "on_G₀W₀'s_levels": "The same sum, on ωB97X-D3(BJ)'s orbitals in that basis, with their binding energies from PySCF's G₀W₀ (density-fitted, by analytic continuation), and with no level moved. Each estimates a band of the photoelectron spectrum, without spin–orbit coupling, though beyond about 20 eV a real band often breaks up into satellites. Levels that DFT puts deeper than 40 eV only keep DFT's energies, and are marked so. A level's make-up is Löwdin's, in the free atoms' orbitals. Each spin has levels of its own, which only roughly stand for the ion's multiplets.", "dipole_and_polarisability": "ωB97M-V without its VV10 term, in PySCF, with all electrons in x2c-TZVPPall and diffuse functions. The polarisability is the electronic part alone, from the dipole in small static fields."}, "checks_against_measurements": ["On 1 measured peak cross section of a transition metal's compound, BEB on Hartree–Fock's levels is off by 0.30 Å² (2.0%), but that is too few to judge. BEB on G₀W₀'s levels is off by 9.7%.", "The rates, and the cross sections away from the peak, aren't checked.", "On 23 measured first photoelectron bands of transition metals' compounds (mostly closed shells), G₀W₀ is off by a mean of 0.25 eV (2.6%) and at most 0.7 eV, which passes the limit of 5% that was set beforehand. Their deeper levels aren't checked.", "On 16 measured polarisabilities (of hydrides, halides, three metallocenes and OsO4), ωB97M-V is off by a mean of 0.31 Å³ (3.6%), which passes the limit of 6% that was set beforehand, as do its trends. It had no case like this one, so this counts as unchecked."], "vertical_ionisation_energy_eV": {"ωB97M-V": 10.53, "PBE0-D3(BJ)": 10.36, "r²SCAN-D4": 10.17, "B2GP-PLYP-D3(BJ)": 10.44, "CCSD(T)": 10.5}, "Hartree–Fock_orbitals_[binding_eV,kinetic_eV,electrons]": [[11.9, 51.7, 1, "moved to the ionisation energy"], [12.7, 65.6, 1], [12.8, 55.0, 1], [13.2, 79.5, 1], [14.0, 64.9, 2], [14.1, 83.8, 1], [16.0, 76.3, 1], [16.4, 60.2, 2], [16.9, 79.6, 2], [17.3, 81.9, 3], [17.8, 72.5, 1], [18.0, 83.0, 2], [19.5, 52.7, 2], [19.9, 73.6, 2], [20.4, 76.2, 1], [20.6, 65.8, 1], [36.6, 74.2, 2], [42.1, 106.2, 3], [42.9, 104.1, 1], [68.1, 60.8, 3], [71.8, 60.3, 2], [73.2, 60.4, 1], [116.3, 46.2, 1], [119.3, 45.7, 1], [560.7, 794.5, 2], [715.2, 1013.4, 4]], "BEB_cross_section_Å²": {"12 eV": 0.0635, "15 eV": 0.391, "20 eV": 1.54, "30 eV": 4.12, "50 eV": 6.71, "70 eV": 7.71, "100 eV": 8.12, "200 eV": 7.28, "500 eV": 4.73, "1000 eV": 2.99}, "its_peak": {"eV": 104, "Å²": 8.12}, "BEB_rate_coefficient_for_Maxwellian_electrons_m³_per_s": {"kT = 2 eV": {"value": 6.1e-17, "with_the_methods'_highest_and_lowest_ionisation_energies": [6.1e-17, 6.9e-17]}, "kT = 3 eV": {"value": 6.7e-16, "with_the_methods'_highest_and_lowest_ionisation_energies": [6.7e-16, 7.1e-16]}, "kT = 5 eV": {"value": 5.8e-15, "with_the_methods'_highest_and_lowest_ionisation_energies": [5.8e-15, 6e-15]}, "kT = 10 eV": {"value": 4e-14, "with_the_methods'_highest_and_lowest_ionisation_energies": [4e-14, 4e-14]}}, "on_G₀W₀'s_levels": {"G₀W₀_levels_[binding_eV,kinetic_eV,electrons,make-up]": [[10.2, 50.3, 1, "71% Ir 5d, 22% Ir 6s"], [10.4, 63.9, 1, "84% Ir 5d"], [10.5, 82.1, 1, "49% Ir 5d, 29% O 2p"], [10.9, 52.7, 1, "69% Ir 5d"], [11.1, 83.0, 1, "64% Ir 5d, 36% F 2p"], [11.3, 64.8, 1, "82% Ir 5d"], [12.6, 69.0, 1, "72% O 2p, 23% F 2p"], [13.7, 75.5, 1, "57% O 2p, 38% F 2p"], [14.6, 78.2, 2, "81% F 2p"], [14.8, 65.7, 2, "50% O 2p, 24% F 2p"], [15.3, 74.7, 1, "82% F 2p"], [15.4, 84.2, 4, "92% F 2p"], [16.0, 68.8, 1, "64% F 2p, 26% Ir 5d"], [16.5, 70.7, 1, "64% F 2p, 36% Ir 5d"], [17.1, 65.0, 1, "45% F 2p, 45% Ir 5d"], [17.6, 69.8, 1, "51% F 2p, 24% O 2p"], [17.9, 62.9, 2, "43% O 2p, 26% F 2p"], [18.2, 69.6, 1, "42% F 2p, 24% Ir 5d"], [31.7, 75.1, 2, "75% O 2s"], [36.2, 107.6, 3, "94% F 2s"], [36.8, 104.8, 1, "87% F 2s"], [61.3, 60.9, 2, "100% Ir 5p", "DFT's"], [62.4, 60.8, 3, "99% Ir 5p", "DFT's"], [64.1, 60.6, 1, "98% Ir 5p", "DFT's"], [105.6, 46.9, 2, "99% Ir 5s", "DFT's"], [524.6, 793.9, 2, "100% O 1s", "DFT's"], [673.9, 1012.9, 4, "100% F 1s", "DFT's"]], "BEB_cross_section_Å²": {"12 eV": 0.271, "15 eV": 1.02, "20 eV": 2.95, "30 eV": 6.01, "50 eV": 8.9, "70 eV": 9.91, "100 eV": 10.2, "200 eV": 8.89, "500 eV": 5.67, "1000 eV": 3.55}, "its_peak": {"eV": 96, "Å²": 10.2}, "BEB_rate_coefficient_for_Maxwellian_electrons_m³_per_s": {"kT = 2 eV": 1.6e-16, "kT = 3 eV": 1.5e-15, "kT = 5 eV": 1.1e-14, "kT = 10 eV": 6e-14}, "agreement": "Its first level, at 10.21 eV, is 4% below ωB97M-V's vertical ionisation energy without its spin–orbit shift. Its peak is 26% above that on Hartree–Fock's levels, and its rate at kT = 3 eV is 122% above theirs."}, "in_ωB97M-V": {"dipole_moment_D": 1.31, "mean_polarisability_Å³": 6.36}, "atoms_in_ωB97X-D3(BJ)_Å": "Ir 0.000 0.000 0.000; F 0.235 -0.411 -1.790; F 0.013 0.854 1.643; O -0.862 -1.563 0.524; H -0.190 -2.200 0.809", "run_times": ["ωB97X-D3(BJ) relaxations of a neutral species, with its vibrations, and its single points in four functionals and with spin–orbit coupling, and its ions at that structure, its Hartree–Fock orbitals and its dipole in small fields, in PySCF (5 atoms): 1,769 s on 4 vCPUs (AMD EPYC).", "ωB97X-D3(BJ) single points of a neutral and its cation, with the neutral's Hartree–Fock orbitals and G0W0 levels, in PySCF (5 atoms): 38 s on 4 vCPUs (Intel Xeon)."]}